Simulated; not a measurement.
{"formula": "Sb4Te3", "space_group": "R-3m", "property": "vacancy", "of": {"defect": "Te vacancy", "charge": 0}, "method": {"name": "r²SCAN+rVV10 supercell, relaxed in a fixed cell", "program": "dft", "known_error": "In 25 pure metals the vacancy's energy was 0.3 eV from the measured one on average and up to 1.1 eV off; no alloy or metallic compound was checked, and of magnetic compounds only two oxides, whose O vacancies were 0.3 and 0.9 eV too high."}, "notes": ["An element's sites are numbered in the order in which the structure lists them.", "The values leave out spin–orbit coupling."], "caution": "The crystal's structure or ground state is in some doubt; see the notes after the results.", "values": {"formation_energy_with_its_atom_put_in_its_element_eV": null, "element_as": null, "change_of_net_moment_muB": null}, "structure": {"cell": {"a": 4.302, "c": 84.317}, "sites": [["Sb", "6c", 0, 0, 0.0319], ["Sb", "6c", 0, 0, 0.2507], ["Sb", "6c", 0, 0, 0.3195], ["Sb", "6c", 0, 0, 0.4626], ["Te", "6c", 0, 0, 0.1058], ["Te", "6c", 0, 0, 0.1841], ["Te", "6c", 0, 0, 0.3958]], "relaxed_in": "r²SCAN+rVV10", "starting_structure": "a measured one from the Crystallography Open Database"}, "ground_state": {"method": "r²SCAN+rVV10", "program": "dft", "energy_above_hull_meV_per_atom": 1, "magnetic_order": "none"}, "notes_on_the_results": {"notes": ["Its energy isn't settled. The electrons or holes that it frees crowd the bands of so small a supercell, which can make its energy far too high. In a supercell of 98 atoms that repeats every 11.4 Å, the calculation gave 1.11 eV for the vacancy on Te3, against trigonal Te (space group P3_121). A lone vacancy's energy in this crystal may be very different, so nothing here counts as a value. A learned potential (PET-OMat) gave DFT its first guess.", "The remaining notes are on the crystal's structure and ground state.", "The ground state's bands, in r²SCAN+rVV10, touch or overlap only slightly, and that functional can close a real gap."]}, "run_times": {"this_property": ["The learned potential PET-OMat, relaxations of a supercell with a vacancy (97 atoms, 3 defect positions): 2.0 min on 16 vCPUs (AMD EPYC).", "r²SCAN+rVV10 relaxation in a fixed cell, 7 runs (4 k-points): from 19 min (97 atoms, 5 steps) to 40 min (97 atoms, 7 steps) on 16 vCPUs, summing to 3.3 h.", "r²SCAN+rVV10 single point, 16 runs: from 34 s (14 atoms, 168 k-points) to 33 min (97 atoms, 4 k-points, spin-polarised) on 16 vCPUs, summing to 3.7 h.", "r²SCAN+rVV10 single point (14 atoms, 28 k-points): 36 s on 4 vCPUs (AMD EPYC).", "r²SCAN+rVV10 single point (97 atoms, 24 k-points): 18 min on 32 vCPUs (Intel Xeon).", "Together these used 123 vCPU-hours.", "Its runs, timed or not, include those on the perfect crystal, but not any shared ones behind its element's energy."]}}